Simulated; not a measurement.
{"formula": "Fe3Cr2Sb(PO4)6", "space_group": "P1", "property": "relaxed structure and formation energy", "method": {"name": "r²SCAN+U (U = 2.5 eV on Fe and 1 eV on Cr)", "program": "dft", "known_error": "On oxides and halides with a U in our tests, it missed measured formation enthalpies by 0.03 eV per atom and volumes by 1% on average. Its competing phases and elements may have used any of our builds. Put on one zero, their energies agreed within 0.13 meV per atom in nine of ten, but about one magnetic run in fifty ended in another state."}, "notes": ["A learned potential took the relaxation's first steps, and DFT finished it. No distortion of lower symmetry was looked for, except any that an order of spins or orbitals brings, so the crystal may be unstable against one.", "The values with spin–orbit coupling rest on a further run, with no atom moved and the spins started along c. All the others leave it out.", "The hull is built from a list of measured and predicted phases of these elements, in the same method. Most of those were relaxed by a learned potential and then loosely by DFT, which in a few left the potential's cell as it was.", "The energies of the metals with a U, and of O₂, F₂ and Cl₂, each have a shift that is fitted to measured formation enthalpies.", "A label such as Fe1 counts that element's sites, in the structure's order.", "The formation energy is relative to Fe's fitted energy, Cr's fitted energy, rhombohedral Sb, black P (measured enthalpies usually start from red P or else from white P, which lies higher) and O₂'s fitted energy.", "In our tests on oxides, the gap in r²SCAN with a U missed measured ones by 0.5 eV on average, and was about as often too wide as too narrow.", "r²SCAN+U can choose the wrong magnetic order, or give one to a crystal that really has none.", "With a U, an order of the d orbitals can distort a crystal far more than it really does."], "caution": "Some of these results are doubtful; see the notes after them.", "values": {"formation_energy_eV_per_atom": -2.186, "energy_above_hull_meV_per_atom": 91, "band_gap_eV": 0.52, "gap_is_direct": false, "least_direct_gap_eV": 0.54, "density_g_per_cm3": 3.59, "volume_Å3_per_atom": 12.38, "magnetic_order": "ferrimagnetic", "kind_of_order_is_decided_in_this_method": true, "net_moment_μB_per_formula_unit": 5.0, "formation_energy_with_spin_orbit_eV_per_atom": -2.185, "band_gap_with_spin_orbit_eV": 0.51, "dimensions_of_bonding": 3, "is_polar": true, "nearest_neighbours_Å": {"P–O": 1.5, "Fe–O": 1.92, "Sb–O": 1.92, "Cr–O": 2.07}, "neighbours": {"Fe1, Fe2 and Fe3": "6 O at 1.92 to 2.16 Å [FeO₆ octahedron, uneven bonds, angles 73 to 102°]", "Cr1": "6 O at 2.07 to 2.44 Å", "Cr2": "6 O at 2.10 to 2.37 Å", "Sb": "6 O at 1.92 to 2.04 Å [SbO₆ octahedron, angles 76 to 100°]", "P1, P2, P3, P4, P5 and P6": "4 O at 1.50 to 1.62 Å", "O1, O3, O12, O15, O17, O18, O20, O21 and O22": "1 P at 1.50 to 1.51 Å and 1 Fe at 1.92 to 1.96 Å (P–O–Fe 148 to 157°)", "O2, O4, O5, O7, O8 and O9": "1 P at 1.52 to 1.54 Å, 1 Fe at 2.00 to 2.16 Å and 1 Cr at 2.09 to 2.33 Å", "O6 and O10": "1 P at 1.58 to 1.61 Å, 1 Sb at 1.96 to 2.04 Å and 1 Cr at 2.23 to 2.44 Å", "O11, O16 and O19": "1 P at 1.56 to 1.57 Å and 1 Sb at 1.92 to 1.94 Å (P–O–Sb 150 to 154°)", "O13": "1 P at 1.62 Å, 1 Sb at 2.02 Å and 1 Cr at 2.17 Å", "O14 and O23": "1 P at 1.52 Å, 1 Fe at 1.99 Å (P–O–Fe 133 to 135°) and 1 Cr at 2.35 to 2.37 Å", "O24": "1 P at 1.55 Å, 1 Cr at 2.07 Å and 1 Fe at 2.09 Å"}, "shortest_distances_of_other_pairs_Å": {"Fe–Cr": 2.96, "Cr–Sb": 3.11}, "lowest_mixture_of_other_formulas": [{"formula": "Fe7(PO4)6", "space_group": "P-1", "share_of_atoms": 0.441, "formation_energy_eV_per_atom": -2.199, "structure_is_from": "the Materials Project"}, {"formula": "CrPO4", "space_group": "Imma", "share_of_atoms": 0.298, "formation_energy_eV_per_atom": -2.47, "structure_is_from": "the Materials Project"}, {"formula": "CrSb3(PO4)6", "space_group": "R3", "share_of_atoms": 0.202, "formation_energy_eV_per_atom": -2.208, "structure_is_from": "Alexandria"}, {"formula": "SbPO4", "space_group": "P2_1/m", "share_of_atoms": 0.059, "formation_energy_eV_per_atom": -2.124, "structure_is_from": "the Materials Project"}], "energy_above_that_mixture_meV_per_atom": 91}, "structure": {"cell": {"a": 8.466, "b": 8.482, "c": 8.594, "alpha": 91.69, "beta": 118.26, "gamma": 119.34}, "sites": [["Fe", "1a", 0, 0, 0], ["Fe", "1a", 0.0039, 0.4998, 0.5036], ["Fe", "1a", 0.585, 0.2127, 0.7972], ["Cr", "1a", 0.2854, 0.8624, 0.1448], ["Cr", "1a", 0.2937, 0.3571, 0.649], ["Sb", "1a", 0.5815, 0.7134, 0.2933], ["P", "1a", 0.0885, 0.3968, 0.8988], ["P", "1a", 0.0885, 0.9092, 0.6869], ["P", "1a", 0.5017, 0.3098, 0.4028], ["P", "1a", 0.5043, 0.8045, 0.616], ["P", "1a", 0.7826, 0.1067, 0.1861], ["P", "1a", 0.806, 0.6055, 0.1088], ["O", "1a", 0.1061, 0.7498, 0.6369], ["O", "1a", 0.107, 0.9185, 0.8724], ["O", "1a", 0.1185, 0.2468, 0.9691], ["O", "1a", 0.1284, 0.4163, 0.7414], ["O", "1a", 0.2628, 0.1075, 0.704], ["O", "1a", 0.2721, 0.6, 0.0686], ["O", "1a", 0.3216, 0.6059, 0.5902], ["O", "1a", 0.3267, 0.1188, 0.236], ["O", "1a", 0.4616, 0.3024, 0.5598], ["O", "1a", 0.4723, 0.7872, 0.4176], ["O", "1a", 0.4776, 0.4704, 0.3349], ["O", "1a", 0.483, 0.9663, 0.6505], ["O", "1a", 0.6009, 0.9387, 0.2105], ["O", "1a", 0.6287, 0.4475, 0.9179], ["O", "1a", 0.6505, 0.1552, 0.0307], ["O", "1a", 0.6784, 0.6722, 0.1436], ["O", "1a", 0.7193, 0.84, 0.763], ["O", "1a", 0.7237, 0.3559, 0.4707], ["O", "1a", 0.8689, 0.8743, 0.5258], ["O", "1a", 0.8763, 0.367, 0.8453], ["O", "1a", 0.8914, 0.0333, 0.1409], ["O", "1a", 0.9153, 0.5463, 0.2662], ["O", "1a", 0.9546, 0.2638, 0.3782], ["O", "1a", 0.985, 0.7729, 0.0955]], "relaxed_in": "r²SCAN+U (U = 2.5 eV on Fe and 1 eV on Cr)", "before_relaxation": {"source": "a calculated one from the Materials Project", "space_group": "R3", "cell": {"a": 8.666, "c": 20.911}, "sites": [["Fe", "3a", 0, 0, 0], ["Fe", "3a", 0, 0, 0.2099], ["Fe", "3a", 0, 0, 0.4981], ["Cr", "3a", 0, 0, 0.3518], ["Cr", "3a", 0, 0, 0.8578], ["Sb", "3a", 0, 0, 0.7097], ["P", "9b", 0.006, 0.7084, 0.102], ["P", "9b", 0.037, 0.3672, 0.2699], ["O", "9b", 0.0046, 0.2016, 0.6662], ["O", "9b", 0.0049, 0.7954, 0.1636], ["O", "9b", 0.0095, 0.8333, 0.7754], ["O", "9b", 0.0161, 0.1811, 0.2815], ["O", "9b", 0.1371, 0.673, 0.7078], ["O", "9b", 0.145, 0.467, 0.2115], ["O", "9b", 0.1668, 0.4827, 0.597], ["O", "9b", 0.1683, 0.6768, 0.0923]]}}, "notes_on_the_results": {"notes": ["The crystal's relaxation began in space group R3 with 36 atoms in the primitive cell, and didn't keep that symmetry.", "Through its 6 O, each Fe shares a face with 1 Cr, and corners with 6 P. Through its 6 O, Cr1 shares faces with 1 Fe and 1 Sb, and corners with 6 P. Through its 6 O, Cr2 shares faces with 2 Fe, and corners with 6 P. Through its 6 O, Sb shares a face with 1 Cr, and corners with 6 P. Through its 4 O, each P shares corners with 3 Fe, 2 Cr and 1 Sb.", "No other structure of this formula was found to lie lower.", "Occupations of the d shells' natural orbitals, out of 1 for each spin, with U = 1 eV on Cr and 2.5 eV on Fe: Fe1, majority 1.00, 0.99 × 4 and minority 0.22, 0.21, 0.11, 0.10, 0.08; Fe3, majority 1.00, 0.99 × 4 and minority 0.21, 0.20, 0.12, 0.10, 0.07; Fe2, majority 1.00, 0.99 × 4 and minority 0.22, 0.20, 0.11 × 2, 0.08; Cr2, majority 0.98 × 2, 0.97, 0.94, 0.19 and minority 0.13, 0.08, 0.04, 0.03 × 2. Other sites are left out.", "The electrons with a U may settle in several states, and this is the lowest that a search found in this cell. The orbitals with a U have less symmetry than the starting structure, and the atoms were free to follow.", "The band gap is indirect, from Γ to the zone-boundary point k = (0, 0.5, 0). Both edges of the gap belong to the minority spin. The least direct gap within one spin lies at Γ. Here k is in the reciprocal axes of the conventional cell."]}, "run_times": {"relaxation_and_ground_state": ["The learned potential PET-OMat, first guess at the structure, which DFT may not use (36 atoms): 13 s on 4 vCPUs (AMD EPYC).", "r²SCAN+U single point (36 atoms, 3×3×3 k-mesh, spin-polarised): 35 s on 16 vCPUs (AMD EPYC).", "r²SCAN+U search for the lowest filling of the orbitals, 3 runs (36 atoms, spin-polarised, light settings): from 2.1 min (8 k-points) to 41 min (9 k-points) on 4 vCPUs (Intel Xeon), summing to 57 min.", "r²SCAN+U single point, 65 runs (spin-polarised): from 21 s (36 atoms, 3×3×3 k-mesh, light settings) to 4.0 min (72 atoms, 60 k-points) on 16 vCPUs (AMD EPYC), summing to 48 min.", "r²SCAN+U relaxation, 4 runs (spin-polarised): from 2.2 min (36 atoms, 48 k-points, 7 steps) to 6.3 min (36 atoms, 98 k-points, 14 steps) on 16 vCPUs (AMD EPYC), summing to 13 min.", "r²SCAN+U single point with band energies, 3 runs (36 atoms, spin-polarised): from 41 s (3×3×3 k-mesh, bands at 20 k-points) to 4.7 min (120 k-points, bands at 229 k-points) on 16 vCPUs (AMD EPYC), summing to 7.3 min.", "r²SCAN+U+SOC single point with band energies (36 atoms, 3×3×3 k-mesh, bands at 20 k-points): 1.9 min on 16 vCPUs (AMD EPYC).", "Together these used 23 vCPU-hours."]}}